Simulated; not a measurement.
{"material": "amorphous SiO₂/largely crystalline HfO₂ with an oxide layer of 75% B and 25% La", "family": "dipole layers between amorphous silica and largely crystalline hafnia", "design": {"dopant": "B", "codopant": "La", "share": 25}, "added_cations_1e14_per_cm2": {"B": 5.44, "La": 1.81}, "method": "Learned potentials made this structure. NEP89 quenched the two films, and PET-MAD relaxed them, and then, with every mass set to 25 u, melted the middle of the stack at 5000 K, held it at 3200 K for 4.5 ps, cooled it to 1400 K in 9 ps and then to 100 K, and relaxed it. r²SCAN at 500 eV (PAW, Γ point, dipole correction) then relaxed it for up to 12 steps, towards 0.12 eV/Å. Atoms tagged 0 stayed where the potentials put them, and those tagged 2 moved as one body. The undoped stacks' and crystalline oxides' values were calculated beforehand in the DFT code, with the same PAW files. A threshold shift is the vacuum step of a blank, which is the same stack with a layer of HfO₂, less this stack's.", "check_against_measurements": "This method missed its check: for six elements, differences between mean shifts were 0.32 V off, where 0.25 was allowed and predicting no change gives 0.44. That supports a large change's direction, and not its size. The other quantities are unchecked.", "limits": "There is no silicon channel, gate metal or fixed charge, and the layer was put at the interface by hand. The potentials have no explicit long-range electrostatics. PET-MAD's energies favour large dipoles more than r²SCAN's do, so it probably exaggerates differences between layers. The slab's free faces can set its gap. The melt's height is fixed by an assumed volume for each oxide, which the added thickness mostly repeats.", "note": "This is one small glass. Its step scatters from glass to glass by 0.6 to 1.2 V, depending on the layer, so only the mean of many is a prediction. A state's shares are as the DFT code divides it among the atoms, and another division would give other shares.", "zero_of_the_shifts": "The blank only adds HfO₂ to HfO₂, which should shift nothing, yet its vacuum step lies 0.26 ± 0.05 V from that of the stack with no layer, for an unknown cause. So the zero of these shifts is unsure by about that much, and those from the blank were mostly more negative than the measured ones.", "threshold_shift_of_all_cells_V": {"mean": -0.348, "standard_error": 0.078, "cells": 126, "mean_from_the_stack_with_no_layer": -0.085}, "r2SCAN": {"vacuum_step_hafnia_less_silica_eV": -1.578, "slab_gap_eV": 4.164, "highest_filled_state_shares": {"Si": 0.0, "O": 0.93, "Hf": 0.06, "B": 0.0, "La": 0.0}, "lowest_empty_state_shares": {"Si": 0.0, "O": 0.4, "Hf": 0.6, "B": 0.0, "La": 0.0}, "threshold_shift_V": 0.099, "largest_force_left_eV_per_angstrom": 0.115, "dopants": {"B": {"effective_coordination_number": 2.95, "oxygen_bond_angstrom": 1.366, "share_of_its_oxygens_on_Si": 0.31, "share_of_its_oxygens_on_Hf": 0.56}, "La": {"effective_coordination_number": 4.96, "oxygen_bond_angstrom": 2.363, "share_of_its_oxygens_on_Si": 0.4, "share_of_its_oxygens_on_Hf": 0.7}}, "Si_O_Si_bridges": 41, "oxygens_on_one_Si": 14, "O_O_bonds": 0}, "structure_from_the_learned_potentials": {"cell_angstrom": [10.5, 10.5, 29.0], "elements": "Si O Si O O O O O O Si O O Si O O O Si O O O Si O O O Si O O O O O Si O Si Si Si Si Si Si O O O O O Si Si O O O Si O O Si O Si Si O O Si O Si O O O O Si O O O O O Si O O Hf O O O O O O O O Hf Hf O Hf O O Hf O O O O O O O O O Hf Hf Hf Hf Hf Hf Hf O Hf O O O O O Hf Hf Hf Hf O O O Hf O O O Hf O O O Hf O O O O O Hf Hf O O O O Hf O Hf O O B B B O B O O O B O O O O O B La O O O La", "tags": "00101001100001000111111100000101000011100011011011010110011001000110111021122122111211212121211222121211122111121121221122221122221212211212122111111111111111111111", "positions_angstrom": [[4.132, 8.754, 5.974], [2.688, 8.373, 5.272], [0.68, 8.218, 12.343], [7.721, 10.191, 6.335], [9.701, 8.181, 11.708], [3.812, 10.216, 6.582], [1.936, 1.716, 6.093], [4.633, 2.144, 10.309], [6.845, 9.499, 14.937], [5.612, 3.394, 6.686], [0.353, 2.418, 8.182], [10.269, 0.332, 6.689], [8.254, 7.881, 8.51], [9.696, 2.732, 10.369], [8.756, 3.938, 7.945], [3.432, 5.638, 8.392], [9.342, 2.672, 8.776], [3.946, 8.601, 12.347], [3.183, 5.603, 12.162], [9.025, 10.302, 13.691], [3.192, 8.927, 10.99], [4.347, 4.616, 10.402], [8.585, 2.45, 13.988], [1.537, 6.106, 10.061], [0.407, 1.832, 6.644], [3.043, 1.366, 8.362], [9.001, 9.326, 8.492], [4.945, 4.82, 6.263], [0.233, 7.231, 5.594], [0.978, 6.616, 12.604], [9.237, 6.753, 6.032], [3.539, 7.858, 9.804], [8.638, 3.799, 6.318], [2.546, 6.866, 9.017], [3.883, 5.871, 6.837], [1.753, 7.31, 6.12], [1.644, 5.555, 11.596], [9.756, 1.223, 13.883], [3.542, 10.395, 10.462], [9.83, 2.774, 5.817], [2.514, 5.866, 5.942], [5.71, 3.415, 8.29], [1.887, 1.967, 10.64], [1.541, 8.407, 18.941], [7.04, 8.724, 6.116], [6.782, 3.874, 10.649], [1.078, 8.923, 13.715], [8.46, 1.379, 8.298], [5.389, 3.497, 9.867], [1.568, 8.831, 11.129], [4.424, 7.41, 6.862], [8.265, 7.494, 11.579], [5.634, 8.903, 5.312], [6.909, 4.883, 11.938], [0.555, 2.601, 11.313], [9.16, 6.843, 7.655], [8.917, 5.226, 5.605], [3.242, 1.367, 9.958], [7.839, 7.515, 10.013], [3.354, 1.25, 6.794], [6.888, 8.104, 7.638], [0.946, 4.11, 11.763], [7.098, 3.296, 6.021], [4.581, 2.198, 6.282], [8.854, 0.055, 7.448], [10.356, 1.523, 15.368], [7.421, 8.36, 12.663], [1.863, 7.658, 7.739], [8.16, 5.901, 11.938], [5.539, 5.742, 12.113], [8.07, 8.995, 14.037], [8.114, 7.74, 5.37], [9.191, 1.482, 23.673], [5.951, 0.747, 15.201], [0.09, 4.884, 19.762], [6.382, 1.48, 23.724], [9.192, 4.985, 23.671], [8.093, 8.421, 20.05], [1.452, 3.231, 21.912], [3.947, 8.481, 23.674], [8.006, 5.013, 19.854], [0.184, 8.171, 19.886], [9.149, 6.377, 16.17], [10.486, 10.229, 23.3], [3.334, 10.182, 17.813], [8.925, 3.076, 16.12], [3.942, 1.487, 23.669], [5.322, 5.059, 19.768], [7.819, 1.482, 22.201], [5.498, 6.823, 18.025], [3.983, 6.73, 21.715], [5.868, 3.254, 18.132], [9.198, 8.483, 23.674], [8.471, 2.941, 18.097], [0.804, 9.697, 18.22], [3.939, 4.985, 23.675], [6.381, 4.98, 23.725], [3.977, 3.238, 21.715], [6.678, 5.128, 18.259], [5.236, 6.731, 23.3], [6.783, 8.496, 18.497], [2.57, 4.982, 22.199], [9.664, 3.184, 19.697], [9.527, 6.513, 19.47], [4.002, 6.682, 19.534], [6.702, 3.232, 21.911], [10.489, 6.731, 23.296], [2.453, 7.255, 18.269], [0.272, 3.419, 17.159], [0.116, 1.447, 19.312], [6.383, 1.659, 13.509], [9.228, 3.23, 21.717], [7.002, 1.499, 18.398], [4.221, 3.297, 19.626], [7.819, 4.982, 22.2], [4.171, 10.393, 19.71], [9.231, 10.23, 21.716], [1.132, 4.982, 23.722], [3.338, 2.892, 17.83], [9.599, 10.13, 19.592], [1.132, 1.48, 23.728], [6.388, 8.483, 23.726], [6.705, 10.23, 21.908], [5.231, 3.232, 23.298], [5.461, 1.411, 19.741], [7.978, 6.903, 17.896], [6.707, 6.733, 21.914], [5.239, 10.23, 23.299], [1.455, 10.232, 21.912], [3.982, 10.228, 21.717], [8.167, 1.443, 20.103], [9.232, 6.733, 21.714], [5.263, 8.605, 19.781], [2.574, 8.483, 22.2], [2.568, 1.482, 22.201], [2.889, 1.486, 20.067], [4.361, 4.348, 16.224], [1.458, 6.733, 21.906], [7.814, 4.805, 16.368], [10.482, 3.23, 23.3], [10.397, 6.62, 17.6], [7.823, 8.482, 22.201], [1.138, 8.48, 23.723], [2.688, 8.771, 20.105], [7.279, 2.655, 13.506], [4.36, 5.334, 11.551], [4.197, 3.061, 16.729], [8.847, 7.83, 14.876], [4.387, 10.065, 16.976], [4.538, 1.967, 16.017], [2.064, 4.178, 15.795], [8.153, 10.156, 18.202], [3.217, 4.989, 15.779], [5.674, 10.199, 17.579], [2.927, 4.95, 20.057], [4.3, 9.905, 15.647], [7.01, 3.946, 13.242], [7.367, 1.653, 16.275], [0.768, 4.216, 16.132], [1.547, 1.333, 17.43], [10.233, 4.759, 15.375], [3.211, 6.223, 15.355], [0.151, 1.678, 12.608], [3.152, 8.168, 14.353]]}, "structure_after_r2SCAN": {"cell_angstrom": [10.5, 10.5, 29.0], "elements": "Si O Si O O O O O O Si O O Si O O O Si O O O Si O O O Si O O O O O Si O Si Si Si Si Si Si O O O O O Si Si O O O Si O O Si O Si Si O O Si O Si O O O O Si O O O O O Si O O Hf O O O O O O O O Hf Hf O Hf O O Hf O O O O O O O O O Hf Hf Hf Hf Hf Hf Hf O Hf O O O O O Hf Hf Hf Hf O O O Hf O O O Hf O O O Hf O O O O O Hf Hf O O O O Hf O Hf O O B B B O B O O O B O O O O O B La O O O La", "tags": "00101001100001000111111100000101000011100011011011010110011001000110111021122122111211212121211222121211122111121121221122221122221212211212122111111111111111111111", "positions_angstrom": [[4.132, 8.754, 5.974], [2.688, 8.373, 5.272], [0.63, 8.229, 12.305], [7.721, 10.191, 6.335], [9.668, 8.132, 11.653], [3.812, 10.216, 6.582], [1.936, 1.716, 6.093], [4.622, 2.121, 10.308], [6.757, 9.452, 14.867], [5.612, 3.394, 6.686], [0.353, 2.418, 8.182], [10.269, 0.332, 6.689], [8.254, 7.881, 8.51], [9.69, 2.744, 10.366], [8.756, 3.938, 7.945], [3.432, 5.638, 8.392], [9.342, 2.672, 8.776], [3.913, 8.644, 12.352], [3.173, 5.619, 12.137], [8.939, 10.249, 13.604], [3.165, 8.925, 10.985], [4.323, 4.584, 10.396], [8.466, 2.374, 13.898], [1.522, 6.105, 10.051], [0.407, 1.832, 6.644], [3.043, 1.366, 8.362], [9.001, 9.326, 8.492], [4.945, 4.82, 6.263], [0.233, 7.231, 5.594], [0.985, 6.638, 12.596], [9.237, 6.753, 6.032], [3.539, 7.831, 9.83], [8.638, 3.799, 6.318], [2.546, 6.866, 9.017], [3.883, 5.871, 6.837], [1.753, 7.31, 6.12], [1.629, 5.557, 11.583], [9.66, 1.171, 13.814], [3.501, 10.381, 10.43], [9.83, 2.774, 5.817], [2.514, 5.866, 5.942], [5.71, 3.415, 8.29], [1.876, 1.966, 10.652], [1.343, 8.262, 18.857], [7.04, 8.724, 6.116], [6.762, 3.841, 10.648], [0.989, 8.95, 13.677], [8.46, 1.379, 8.298], [5.373, 3.473, 9.86], [1.536, 8.822, 11.098], [4.424, 7.41, 6.862], [8.233, 7.442, 11.548], [5.634, 8.903, 5.312], [6.875, 4.857, 11.929], [0.54, 2.603, 11.313], [9.16, 6.843, 7.655], [8.917, 5.226, 5.605], [3.224, 1.365, 9.956], [7.809, 7.467, 9.989], [3.354, 1.25, 6.794], [6.888, 8.104, 7.638], [0.94, 4.111, 11.773], [7.098, 3.296, 6.021], [4.581, 2.198, 6.282], [8.854, 0.055, 7.448], [10.218, 1.454, 15.317], [7.371, 8.303, 12.612], [1.863, 7.658, 7.739], [8.146, 5.851, 11.93], [5.526, 5.755, 12.07], [7.994, 8.95, 13.986], [8.114, 7.74, 5.37], [9.015, 1.34, 23.582], [5.78, 0.66, 15.073], [-0.101, 4.779, 19.705], [6.206, 1.337, 23.633], [9.016, 4.842, 23.58], [7.91, 8.282, 19.956], [1.276, 3.089, 21.821], [3.771, 8.338, 23.584], [7.829, 4.869, 19.751], [0.005, 8.042, 19.824], [8.986, 6.291, 16.1], [10.31, 10.087, 23.209], [3.167, 10.066, 17.698], [8.737, 2.979, 16.053], [3.766, 1.345, 23.578], [5.145, 4.942, 19.67], [7.643, 1.339, 22.11], [5.302, 6.706, 17.936], [3.807, 6.588, 21.624], [5.697, 3.122, 18.077], [9.022, 8.34, 23.583], [8.274, 2.802, 18.009], [0.618, 9.553, 18.126], [3.763, 4.842, 23.584], [6.205, 4.838, 23.634], [3.801, 3.096, 21.624], [6.488, 5.006, 18.156], [5.06, 6.589, 23.209], [6.599, 8.376, 18.409], [2.395, 4.84, 22.108], [9.481, 3.075, 19.596], [9.334, 6.398, 19.398], [3.818, 6.554, 19.435], [6.526, 3.089, 21.82], [10.313, 6.589, 23.205], [2.255, 7.104, 18.198], [0.061, 3.33, 17.14], [-0.072, 1.324, 19.217], [6.249, 1.613, 13.416], [9.052, 3.088, 21.626], [6.82, 1.364, 18.307], [4.057, 3.167, 19.542], [7.643, 4.839, 22.109], [3.979, 10.267, 19.618], [9.055, 10.087, 21.625], [0.956, 4.84, 23.631], [3.178, 2.721, 17.756], [9.421, 10.017, 19.505], [0.956, 1.338, 23.637], [6.212, 8.34, 23.635], [6.529, 10.088, 21.817], [5.055, 3.089, 23.207], [5.288, 1.26, 19.659], [7.784, 6.777, 17.806], [6.531, 6.59, 21.823], [5.063, 10.087, 23.208], [1.279, 10.089, 21.821], [3.806, 10.086, 21.626], [7.993, 1.306, 20.013], [9.056, 6.59, 21.623], [5.088, 8.489, 19.69], [2.398, 8.34, 22.11], [2.392, 1.34, 22.11], [2.707, 1.342, 19.982], [4.189, 4.224, 16.19], [1.282, 6.591, 21.815], [7.651, 4.701, 16.288], [10.306, 3.088, 23.21], [10.219, 6.535, 17.536], [7.648, 8.339, 22.111], [0.963, 8.338, 23.632], [2.502, 8.64, 20.006], [7.156, 2.598, 13.438], [4.348, 5.336, 11.521], [4.01, 2.921, 16.643], [8.761, 7.787, 14.831], [4.231, 9.955, 16.869], [4.343, 1.843, 15.906], [1.889, 4.054, 15.816], [7.983, 10.027, 18.116], [3.036, 4.869, 15.77], [5.512, 10.086, 17.467], [2.758, 4.806, 19.964], [4.154, 9.773, 15.538], [6.897, 3.909, 13.23], [7.163, 1.567, 16.175], [0.585, 4.122, 16.121], [1.359, 1.206, 17.338], [10.083, 4.677, 15.333], [3.024, 6.11, 15.368], [0.103, 1.663, 12.587], [3.029, 8.019, 14.284]]}, "run_times": ["melt and quench of 2 cells with the learned potential PET-MAD, 64 runs (164 atoms): 2,804 to 8,060 s each on 4 vCPUs (AMD EPYC, Intel Xeon).", "r²SCAN relaxation, 128 runs (164 atoms): 140 to 1,223 s each on 16 vCPUs (AMD EPYC, Intel Xeon).", "HSE06 single point, 4 runs (164 atoms): 433 to 554 s each on 16 vCPUs (AMD EPYC)."]}